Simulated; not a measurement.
{"material": "amorphous Al₀.₈Si₀.₂O₁.₆ on InSb", "family": "amorphous insulators on silicon, germanium and other cubic channels", "design": {"channel": "InSb", "host": "Al", "guest": "Si", "share": 0.2, "nitrogen": 0}, "what": "one cell of amorphous Al₀.₈Si₀.₂O₁.₆", "formula": "Al36O72Si9", "method": "Quenched from the melt with the learned potential PET-MAD, which also gave the vibrations, and relaxed with its cell in r²SCAN (our DFT code). The gap with vibrations is from one snapshot, so its difference from the gap at rest is noisy. A gap is at Γ. It passes over one filled level for every 20 anions, and up to as many empty ones that are spread over fewer than ten atoms. Our DFT code is version 0.2.0, and VASP is version 6.6.1, in our patched build r10. PET-MAD gives forces in two ways, as the gradient of its energy and by a quicker direct prediction, which needn't agree with it. This cell was quenched with the gradient, and the glasses in the method's own check against measurements with the direct forces. The optical permittivity is from r²SCAN in VASP.", "check_against_measurements": {"summary": "This method failed its check, against internal photoemission from one group on 12 channels and photoemission from seven groups on silicon. Between channels, a change in the insulator's conduction edge over the channel's valence edge was 0.68 eV off (root mean square), where 0.5 was allowed and predicting no change gives 0.70. A change of insulator was 0.69 eV off for electrons, against 0.64, and 0.87 for holes, against 0.92. Without silica, both were about twice as far off as predicting no change. Against internal photoemission, the conduction edges of insulators other than silica lay 0.5 eV too low on silicon, on average, and 0.5 eV too high on germanium. Barriers for holes were 0.7 eV too high on average, and Al₂O₃'s and HfO₂'s on silicon 0.9 to 2.3 eV too high. Nine of the alloy channels weren't compared, SiGe among them. The channel's gap, which the barrier for electrons subtracts, is unchecked, as are the density, the permittivity and the bonds.", "properties": {}}, "caveats": ["By our own rule, a cell is partly crystallised if its cations' strongest Bragg peak is over half a perfect crystal's. Glassy ones have 0.15 to 0.4 of it, and some lie between.", "The hybrid's gaps of these glasses can miss those of real films by about 2 eV either way. Silica's is 9.9 eV against a measured 8.9 (Afanas'ev and Stesmans, 2000)."], "quench_ps": 13.8, "partly_crystallised": false, "density_g_cm3": 2.859, "optical_permittivity_zz": 2.591, "gap_ev": {"r2scan": 4.55, "hse06": 5.663, "dielectric_dependent_pbe0": 7.796, "dielectric_dependent_pbe0_with_vibrations": 7.496}, "cations": {"Al": {"anions_around": 4.444, "median_bond_angstrom": 1.809}, "Si": {"anions_around": 4.0, "median_bond_angstrom": 1.632}}, "largest_force_left_ev_angstrom": 0.03, "structure_from_learned_potential": {"lattice_angstrom": [[11.23, 0.0, 0.0], [0.0, 11.23, 0.0], [0.0, 0.0, 11.23]], "sites_fractional": [["O", 0.2913, 0.5521, 0.5138], ["Al", 0.8158, 0.4903, 0.7099], ["O", 0.7373, 0.8425, 0.2214], ["O", 0.8064, 0.6723, 0.9566], ["Al", 0.7517, 0.7031, 0.2749], ["O", 0.4972, 0.5808, 0.8876], ["Si", 0.0456, 0.3703, 0.7639], ["Si", 0.7242, 0.712, 0.851], ["Al", 0.9274, 0.313, 0.0981], ["O", 0.1838, 0.1895, 0.4856], ["O", 0.3165, 0.2114, 0.2779], ["Al", 0.1035, 0.4894, 0.9884], ["O", 0.3669, 0.0441, 0.5007], ["Al", 0.5713, 0.6792, 0.4806], ["O", 0.4156, 0.4858, 0.32], ["O", 0.3775, 0.4429, 0.7126], ["Al", 0.3054, 0.0589, 0.813], ["Al", 0.5643, 0.9518, 0.8913], ["O", 0.0888, 0.8153, 0.3109], ["Si", 0.9427, 0.6178, 0.4704], ["O", 0.1228, 0.4277, 0.6563], ["O", 0.2036, 0.2003, 0.0717], ["O", 0.7884, 0.585, 0.1729], ["O", 0.7024, 0.5983, 0.7571], ["O", 0.1318, 0.3671, 0.8852], ["Al", 0.454, 0.7268, 0.8489], ["O", 0.936, 0.2867, 0.4707], ["O", 0.9595, 0.9766, 0.1669], ["Al", 0.2919, 0.8932, 0.017], ["O", 0.7794, 0.0518, 0.0828], ["O", 0.9636, 0.1837, 0.0254], ["Al", 0.2597, 0.3015, 0.9714], ["O", 0.1932, 0.0487, 0.7024], ["O", 0.9486, 0.9753, 0.9224], ["O", 0.2446, 0.8478, 0.5639], ["O", 0.8666, 0.5942, 0.595], ["O", 0.9924, 0.2448, 0.7228], ["Al", 0.0417, 0.9616, 0.3173], ["Al", 0.5086, 0.5701, 0.2311], ["O", 0.2038, 0.9826, 0.9147], ["O", 0.6971, 0.0155, 0.8494], ["Si", 0.9183, 0.3704, 0.3601], ["Al", 0.9213, 0.9844, 0.539], ["Al", 0.079, 0.9776, 0.7989], ["O", 0.4476, 0.7794, 0.475], ["Al", 0.8058, 0.7472, 0.6178], ["Al", 0.8338, 0.9627, 0.809], ["Si", 0.1287, 0.7339, 0.2022], ["O", 0.7813, 0.4102, 0.336], ["O", 0.9281, 0.8245, 0.5666], ["O", 0.778, 0.3462, 0.6531], ["O", 0.9953, 0.496, 0.4049], ["Al", 0.2127, 0.0427, 0.5448], ["O", 0.5363, 0.5326, 0.5465], ["O", 0.5864, 0.4729, 0.1321], ["Al", 0.6281, 0.2986, 0.6487], ["Al", 0.8909, 0.2389, 0.6071], ["O", 0.2101, 0.4003, 0.3542], ["O", 0.4108, 0.3659, 0.9534], ["O", 0.244, 0.6585, 0.7039], ["O", 0.0783, 0.6629, 0.5044], ["Al", 0.52, 0.5373, 0.724], ["Al", 0.2821, 0.493, 0.2134], ["O", 0.2224, 0.7993, 0.1176], ["Al", 0.7284, 0.4409, 0.1928], ["Al", 0.4174, 0.4568, 0.4734], ["O", 0.6001, 0.7883, 0.8769], ["O", 0.4641, 0.6919, 0.6954], ["O", 0.1445, 0.0651, 0.2701], ["O", 0.091, 0.8258, 0.7503], ["Si", 0.4736, 0.0045, 0.1516], ["O", 0.4381, 0.9798, 0.8084], ["Si", 0.2379, 0.1277, 0.187], ["O", 0.0775, 0.9719, 0.498], ["Al", 0.4773, 0.1591, 0.5331], ["Al", 0.8987, 0.6099, 0.0643], ["O", 0.9555, 0.4598, 0.0406], ["O", 0.9371, 0.4607, 0.7963], ["O", 0.3183, 0.7778, 0.9023], ["O", 0.8139, 0.108, 0.5561], ["O", 0.3866, 0.3006, 0.48], ["Al", 0.2478, 0.5108, 0.6653], ["O", 0.483, 0.9424, 0.2784], ["Al", 0.0915, 0.816, 0.5798], ["Al", 0.4667, 0.935, 0.4322], ["O", 0.4979, 0.2085, 0.6839], ["Al", 0.8104, 0.9737, 0.2431], ["O", 0.1144, 0.6189, 0.9136], ["Al", 0.1578, 0.5432, 0.4163], ["O", 0.9431, 0.0064, 0.7052], ["O", 0.7635, 0.306, 0.1154], ["O", 0.6784, 0.7628, 0.5431], ["O", 0.3176, 0.2118, 0.8444], ["Al", 0.7002, 0.124, 0.4464], ["O", 0.6162, 0.2496, 0.4987], ["O", 0.2163, 0.4333, 0.0832], ["Al", 0.6936, 0.1651, 0.1484], ["O", 0.1933, 0.613, 0.2741], ["O", 0.3271, 0.0226, 0.1289], ["O", 0.7304, 0.1135, 0.2935], ["O", 0.5797, 0.0323, 0.4862], ["Si", 0.2621, 0.2689, 0.4002], ["O", 0.8008, 0.8063, 0.7673], ["O", 0.5458, 0.1265, 0.1278], ["Al", 0.3439, 0.7349, 0.594], ["O", 0.8935, 0.9747, 0.3795], ["O", 0.9797, 0.3224, 0.2419], ["Al", 0.4331, 0.3128, 0.7946], ["O", 0.3943, 0.5792, 0.1225], ["O", 0.8579, 0.6844, 0.3834], ["O", 0.6056, 0.6484, 0.3241], ["Al", 0.4731, 0.4936, 0.0134], ["O", 0.4847, 0.9191, 0.0324], ["Si", 0.9224, 0.0493, 0.0466], ["Al", 0.1819, 0.7247, 0.8308], ["O", 0.0185, 0.6771, 0.1307], ["O", 0.5808, 0.3939, 0.7636]]}, "structure_after_r2scan": {"lattice_angstrom": [[11.53, 0.189, -0.146], [0.189, 10.814, 0.182], [-0.146, 0.182, 11.076]], "sites_fractional": [["O", 0.2893, 0.5546, 0.5156], ["Al", 0.8176, 0.4784, 0.7165], ["O", 0.7378, 0.8512, 0.2237], ["O", 0.8074, 0.675, 0.9542], ["Al", 0.7479, 0.7051, 0.2779], ["O", 0.4925, 0.5962, 0.8884], ["Si", 0.0547, 0.3677, 0.7658], ["Si", 0.7263, 0.711, 0.842], ["Al", 0.927, 0.313, 0.1059], ["O", 0.1852, 0.1801, 0.4699], ["O", 0.3272, 0.1991, 0.2752], ["Al", 0.1049, 0.4931, 0.992], ["O", 0.3705, 0.0371, 0.5076], ["Al", 0.568, 0.6785, 0.4815], ["O", 0.4157, 0.4895, 0.3289], ["O", 0.3805, 0.4383, 0.7104], ["Al", 0.3066, 0.0519, 0.8122], ["Al", 0.5794, 0.9567, 0.8828], ["O", 0.0781, 0.8149, 0.3256], ["Si", 0.9416, 0.6037, 0.4734], ["O", 0.1265, 0.4224, 0.6525], ["O", 0.2063, 0.2001, 0.0702], ["O", 0.7862, 0.5863, 0.1757], ["O", 0.7036, 0.5896, 0.7582], ["O", 0.1451, 0.3759, 0.8846], ["Al", 0.4482, 0.7595, 0.8402], ["O", 0.9391, 0.2722, 0.4974], ["O", 0.9614, 0.9797, 0.1593], ["Al", 0.264, 0.8917, 0.0186], ["O", 0.7801, 0.0634, 0.0761], ["O", 0.9621, 0.1922, 0.0165], ["Al", 0.2693, 0.3054, 0.9746], ["O", 0.2012, 0.051, 0.6947], ["O", 0.9418, 0.9789, 0.9123], ["O", 0.2354, 0.8462, 0.5486], ["O", 0.8644, 0.5841, 0.5962], ["O", 0.0094, 0.233, 0.7413], ["Al", 0.0427, 0.9714, 0.3119], ["Al", 0.5064, 0.5721, 0.2373], ["O", 0.1918, 0.9919, 0.9097], ["O", 0.6995, 0.0284, 0.8265], ["Si", 0.9193, 0.3496, 0.375], ["Al", 0.9165, 0.9911, 0.5236], ["Al", 0.0783, 0.9966, 0.7858], ["O", 0.4411, 0.7763, 0.4647], ["Al", 0.8051, 0.747, 0.6035], ["Al", 0.8336, 0.9647, 0.7947], ["Si", 0.1128, 0.7376, 0.2118], ["O", 0.7854, 0.3987, 0.346], ["O", 0.9237, 0.8289, 0.561], ["O", 0.781, 0.3233, 0.6793], ["O", 0.9966, 0.4806, 0.4072], ["Al", 0.2163, 0.0283, 0.5368], ["O", 0.5333, 0.5324, 0.5543], ["O", 0.5838, 0.4732, 0.1405], ["Al", 0.6322, 0.2855, 0.6663], ["Al", 0.8947, 0.2081, 0.6346], ["O", 0.2163, 0.3977, 0.3489], ["O", 0.4128, 0.3703, 0.9578], ["O", 0.2404, 0.6583, 0.7066], ["O", 0.0717, 0.6522, 0.5092], ["Al", 0.5169, 0.5414, 0.7318], ["Al", 0.2855, 0.5003, 0.2167], ["O", 0.1994, 0.8064, 0.1251], ["Al", 0.7266, 0.4422, 0.2018], ["Al", 0.4175, 0.4535, 0.4849], ["O", 0.6063, 0.7919, 0.8598], ["O", 0.454, 0.7009, 0.6911], ["O", 0.1651, 0.042, 0.2597], ["O", 0.0886, 0.8377, 0.7401], ["Si", 0.4896, 0.0097, 0.1398], ["O", 0.4352, 0.95, 0.8157], ["Si", 0.252, 0.1162, 0.1809], ["O", 0.0706, 0.9794, 0.4967], ["Al", 0.4774, 0.1547, 0.5427], ["Al", 0.8956, 0.613, 0.0701], ["O", 0.965, 0.4623, 0.0513], ["O", 0.9456, 0.4581, 0.797], ["O", 0.309, 0.7793, 0.9097], ["O", 0.7988, 0.1013, 0.55], ["O", 0.3836, 0.2929, 0.485], ["Al", 0.2472, 0.5062, 0.6695], ["O", 0.4878, 0.9481, 0.2723], ["Al", 0.0848, 0.8159, 0.5694], ["Al", 0.4678, 0.9368, 0.4263], ["O", 0.5041, 0.1937, 0.698], ["Al", 0.8111, 0.9834, 0.2352], ["O", 0.1049, 0.6328, 0.9204], ["Al", 0.1547, 0.5348, 0.4189], ["O", 0.9386, 0.0304, 0.6932], ["O", 0.7669, 0.316, 0.1125], ["O", 0.673, 0.7653, 0.5386], ["O", 0.3291, 0.2045, 0.8528], ["Al", 0.6876, 0.1337, 0.4419], ["O", 0.6084, 0.2578, 0.5104], ["O", 0.2234, 0.4386, 0.0856], ["Al", 0.6877, 0.1776, 0.139], ["O", 0.1862, 0.6135, 0.2773], ["O", 0.3423, 0.0132, 0.1069], ["O", 0.7201, 0.1222, 0.2884], ["O", 0.5757, 0.035, 0.4815], ["Si", 0.2694, 0.26, 0.3946], ["O", 0.8025, 0.8058, 0.7551], ["O", 0.5414, 0.1474, 0.1212], ["Al", 0.3367, 0.728, 0.5819], ["O", 0.8988, 0.9937, 0.3657], ["O", 0.9733, 0.2947, 0.2558], ["Al", 0.4401, 0.3073, 0.8032], ["O", 0.3936, 0.5889, 0.1263], ["O", 0.8547, 0.6804, 0.3881], ["O", 0.6076, 0.647, 0.3264], ["Al", 0.4713, 0.5031, 0.0159], ["O", 0.5402, 0.9301, 0.0331], ["Si", 0.9192, 0.0548, 0.0361], ["Al", 0.1774, 0.7294, 0.829], ["O", 0.0024, 0.6885, 0.1416], ["O", 0.5795, 0.3882, 0.7751]]}, "run_times": ["r²SCAN and HSE06 on the channel's crystal in our DFT code (8 atoms): 59 s on 16 vCPUs (AMD EPYC).", "melt and quench of the insulator on the channel with PET-MAD, 10 runs (308 atoms): 777 to 3,212 s each on 16 vCPUs (AMD EPYC, Intel Xeon).", "r²SCAN relaxation of the stack in our DFT code, 10 runs (308 atoms): 251 to 1,322 s each on 16 vCPUs (AMD EPYC, Intel Xeon).", "melt, quench and vibrations of the glass with PET-MAD, on its energy's gradient, 6 runs (117 atoms): 5,749 to 5,872 s each on 4 vCPUs (AMD EPYC).", "r²SCAN relaxation of the glass in our DFT code, 6 runs (117 atoms): 71 to 146 s each on 16 vCPUs (AMD EPYC).", "levels of the glass in our DFT code, once with HSE06 and twice with dielectric-dependent PBE0, 6 runs (117 atoms): 137 to 496 s each on 16 vCPUs (AMD EPYC, Intel Xeon)."]}